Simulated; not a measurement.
{"formula": "CdBr2", "space_group": "R-3m", "property": "effective masses", "method": {"name": "r²SCAN+rVV10 without spin–orbit coupling or phonons, as the bare bands' conductivity masses, averaged over each edge's carriers at 300 K", "program": "The DFT code and BoltzTraP2 26.3.1", "known_error": "In our tests against HSE06 with spin–orbit coupling, r²SCAN's mean masses were 8% off for the electrons of 12 semiconductors and 13% off for the holes of nine, which were mostly too light."}, "notes": ["A carrier's mass is the harmonic mean over directions.", "The distance to the next band is the least at one k-point, among the states within 0.1 eV of the edge.", "Spin–orbit coupling splits a degenerate valence top, and can make the holes' density-of-states mass lighter.", "The remaining notes are on the crystal's structure and ground state.", "The gap of a halide in r²SCAN+rVV10 is typically 25 to 35% too narrow, by our tests."], "values": {"electron_mass_mₑ": 0.29, "electron_masses_by_direction_mₑ": {"in the ab plane": 0.28, "along c": 0.31}, "electron_density_of_states_mass_mₑ": 0.29, "effective_density_of_conduction_states_at_300_K_per_cm3": 3.8e+18, "conduction_bottom_at": "Γ", "distance_to_the_next_conduction_band_eV": 1.04, "hole_mass_mₑ": 2.7, "hole_masses_by_direction_mₑ": {"in the ab plane": 2.6, "along c": 3.0}, "hole_density_of_states_mass_mₑ": 11, "effective_density_of_valence_states_at_300_K_per_cm3": 9.6e+20, "valence_top_at": "Γ", "distance_to_the_next_valence_band_eV": 0.0}, "structure": {"cell": {"a": 3.98, "c": 37.706}, "sites": [["Cd", "3a", 0, 0, 0], ["Cd", "3b", 0, 0, 0.5], ["Br", "6c", 0, 0, 0.1251], ["Br", "6c", 0, 0, 0.2918]], "relaxed_in": "r²SCAN+rVV10", "starting_structure": "a calculated one from the Open Quantum Materials Database"}, "ground_state": {"method": "r²SCAN+rVV10", "program": "dft", "energy_above_hull_meV_per_atom": 0, "magnetic_order": "none"}, "notes_on_the_results": {"notes": ["Two bands meet at the valence top, to within 5 meV."]}, "run_times": {"this_property": ["r²SCAN+rVV10 single point with band energies, 3 runs (6 atoms, 64 k-points): from 4 s (bands at 1 k-point) to 8 s (bands at 59 k-points) on 4 vCPUs (AMD EPYC), summing to 19 s.", "r²SCAN+rVV10 single point with band energies, 4 runs (6 atoms, 64 k-points): from 5 s (bands at 256 k-points) to 8 s (bands at 320 k-points) on 16 vCPUs (AMD EPYC), summing to 27 s.", "BoltzTraP2, band interpolation and Boltzmann transport (6 atoms, 8 bands, 610 irreducible k-points): 34 s on 4 vCPUs (AMD EPYC).", "Together these used 11 vCPU-minutes."]}}